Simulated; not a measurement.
{"series": "Scattering at Rh(100), under a thin layer or a sheet", "what_changes": "the layer", "about": "These values are gathered from the members' own records, and the series may have further members that aren't given here. A pair of members is compared in the methods that have both. The methods disagree on it if two put it in opposite orders, each by more than any stated margin, and it's otherwise too close to tell if one is within that margin. Signs are counted likewise. A percentage is null where the mean size is within the margin. Agreement between methods doesn't show that they're right.", "quantities": [{"quantity": "drift_lost", "methods_and_checks": ["Plane-wave PAW DFT in the DFT code gave the probabilities with which the face reflects each Bloch state at the Fermi level of a half-infinite crystal into each other one. Boltzmann's equation then gave what that costs a current along the face, with the crystal's own band velocities and one mean free path for all states. Nothing is fitted. Structures were relaxed in r²SCAN (with rVV10 under a sheet), in cells about 1 nm wide, but for steps and ordered layers. A learned potential first relaxed any defects and roughness, and annealed or melted any cover that was laid at random, which may have ordered. All methods share those structures. Faces and their endings were chosen by their geometry, and not by their energies. drift_lost is 0 for a face that keeps every electron's velocity along it, and 1 for a diffuse one, and it passes 1 where electrons are turned back. One minus it is the specularity that gives a thick film the same resistivity under Fuchs' boundary condition on this crystal's own Fermi surface. That isn't the one that the free-electron formula would fit, nor the share that keeps its wavevector. The added resistivity times the thickness is for one such face on a film that is much thicker than the mean free path, and doesn't depend on that path. Both are means over the current's directions in the face, unless one is named. A point defect's cross-section is the rise in drift_lost over the flat bare face's, times the area for each defect. The atoms are frozen. Left out are roughness on scales beyond the cell, any conduction by surface states or by a covering layer itself, collisions while an electron lingers at the face, and a thin film's own quantised bands. This method missed its lab check. The main method differed from 14 measured rises in resistivity of thin single-crystal films, of 6 elemental metals, by a factor of 1.8 on average (all too low), with a guessed roughness or cover and the other face diffuse. In the one magnet it was over fourfold too low. It differed from 12 measured effects of covering or roughening a face by a factor of 2.0 on average, and on differences between one metal's covers did hardly better than predicting none. Nearly all of those measurements are from one laboratory. No compound has a firm check. Earlier calculations of scattering at faces missed too. For adsorbates in eight small cells, a cutoff of 570 eV, a thicker slab and a denser self-consistent mesh each moved drift_lost by at most 1.5%, four times the summed k-points by at most 3% (but one bare face's by 7%), and a deeper and finer relaxation by at most 6%. Cells 1.5 times as wide moved it by at most 3% for four rough faces and by +13% for an oxidised one, and raised four lone adsorbates' cross-sections by 0 to 23%. A smearing of 0.2 eV can itself change a face's reflections. Quantum wave packets, in tight-binding models fitted to DFT, were run on wide unrelaxed films 4 to 10 nm thick, with a lifetime of 15 fs. Their rise over the bulk's resistivity was the following multiple of this model's for the same finite film: 1.07 to 1.4 for rough Cu(111) and Cu(100), 1.4 to 1.6 for rough Rh(111), 1.6 to 2.4 for rough Mo(100), 0.8 to 0.9 for flat Cu(111), 1.2 to 1.3 for flat Rh(111), and 1.6 to 1.9 for flat Mo(100). On flat Cu(100) they gave a rise of 2 to 4%, where this model gives under 0.5%."], "members": [{"member": "flat and bare", "r²SCAN": 0.409, "PBEsol": 0.38, "LAK": 0.44}, {"member": "a thin quenched layer of Al2O3", "r²SCAN": 0.701, "PBEsol": 0.683, "LAK": 0.723}, {"member": "a thin quenched layer of Co"}, {"member": "a thin quenched layer of Rh2O3", "r²SCAN": 0.871, "PBEsol": 0.867, "LAK": 0.879}, {"member": "a thin quenched layer of Ru", "note": "So thin a metal can crystallise as it cools, and its scattering then hangs on how its count of atoms fits the cell. Here each sample formed planes, of 16+16 atoms. Its two samples' drift_lost differs by 0.20.", "r²SCAN": 0.471, "PBEsol": 0.456, "LAK": 0.486}, {"member": "a thin quenched layer of Si3N4", "note": "Its two samples' drift_lost differs by 0.07.", "r²SCAN": 0.858, "PBEsol": 0.845, "LAK": 0.871}, {"member": "a thin quenched layer of SiC", "note": "Sample 1 of the layer is at least partly crystalline: in its most ordered slice of 16 heavy atoms, the strongest Bragg peak off the normal is 0.79 of the way from that of random places to a lattice's. Sample 2 of the layer is at least partly crystalline: in its most ordered slice of 16 heavy atoms, the strongest Bragg peak off the normal is 0.76 of the way from that of random places to a lattice's.", "r²SCAN": 0.618, "PBEsol": 0.613, "LAK": 0.627}, {"member": "a thin quenched layer of SiO2", "r²SCAN": 0.844, "PBEsol": 0.828, "LAK": 0.864}, {"member": "a thin quenched layer of SiO2 with about 4 more O atoms on each nm²", "note": "Its two samples' drift_lost differs by 0.07.", "r²SCAN": 0.94, "PBEsol": 0.924, "LAK": 0.955}, {"member": "a thin quenched layer of SiOCH", "r²SCAN": 0.772, "PBEsol": 0.757, "LAK": 0.788}, {"member": "a thin quenched layer of Ta", "note": "So thin a metal can crystallise as it cools, and its scattering then hangs on how its count of atoms fits the cell. Here each sample formed planes, of 15+15 or 14+1+15 atoms.", "r²SCAN": 0.749, "PBEsol": 0.734, "LAK": 0.761}, {"member": "a thin quenched layer of TaN", "note": "Sample 2 of the layer is at least partly crystalline: in its most ordered slice of 16 heavy atoms, the strongest Bragg peak off the normal is 0.90 of the way from that of random places to a lattice's.", "r²SCAN": 0.769, "PBEsol": 0.762, "LAK": 0.775}, {"member": "a thin quenched layer of Ti", "note": "So thin a metal can crystallise as it cools, and its scattering then hangs on how its count of atoms fits the cell. Here each sample formed planes, of 16+14 atoms. The two samples have the same energy within 5 meV, and are probably one ordered structure, so their mean isn't one over disorder.", "r²SCAN": 0.682, "PBEsol": 0.667, "LAK": 0.694}, {"member": "a thin quenched layer of TiN", "note": "So thin a layer of TiN can crystallise as it cools, and its scattering then hangs on how its count of atoms fits the cell.", "r²SCAN": 0.754, "PBEsol": 0.749, "LAK": 0.76}]}]}